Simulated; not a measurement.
{"formula": "Nb3TeI4Cl3", "space_group": "P3m1", "property": "electric field gradients and quadrupole couplings", "method": {"name": "r²SCAN+rVV10", "program": "dft", "known_error": "In our tests on 74 crystals, 83 quadrupole couplings of various elements lay typically 10% from the measured ones, and within 25% four times in five, though small ones can be far off."}, "notes": ["The gradients are for atoms at rest. Vzz is the tensor's principal value of largest size. A coupling is the size of eQVzz/h, for the isotope's tabulated quadrupole moment Q (Stone, IAEA, INDC(NDS)-0833, 2021). A site's number counts its element's sites in the structure's order.", "Spin–orbit coupling is left out, which can move the gradients at and beside Te and I. In our tests it moved some heavy elements' by next to nothing, and Bi's in Bi₂Se₃ by over half."], "caution": "Some of these results are doubtful; see the notes after them.", "structure": {"cell": {"a": 7.464, "c": 6.694}, "sites": [["Nb", "3d", 0.1306, 0.8694, 0], ["Te", "1a", 0, 0, 0.3154], ["I", "1b", "1/3", "2/3", 0.764], ["I", "3d", 0.5025, 0.4975, 0.2299], ["Cl", "3d", 0.8428, 0.1572, 0.7696]], "relaxed_in": "r²SCAN+rVV10", "starting_structure": "a calculated one, made by putting other elements into a structure from the Materials Project or the Crystallography Open Database and relaxing it with the learned potential PET-OMat"}, "values": {"sites": {"Nb": {"Vzz_1e21_V_per_m2": -8.2, "asymmetry": 0.09, "isotope": "93Nb", "quadrupole_coupling_size_MHz": 63.5, "highest_NQR_line_MHz": 10.6}, "Te": {"Vzz_1e21_V_per_m2": -5.83, "asymmetry": 0.0}, "I1": {"Vzz_1e21_V_per_m2": -11.5, "asymmetry": 0.0, "isotope": "127I", "quadrupole_coupling_size_MHz": 191, "highest_NQR_line_MHz": 57.3}, "I2": {"Vzz_1e21_V_per_m2": 26.7, "asymmetry": 0.99, "isotope": "127I", "quadrupole_coupling_size_MHz": 444, "highest_NQR_line_MHz": 118}, "Cl": {"Vzz_1e21_V_per_m2": -5.22, "asymmetry": 0.08, "Vzz_axis": "at 89° to its shortest bond (to Nb)", "isotope": "35Cl", "quadrupole_coupling_size_MHz": 10.3, "highest_NQR_line_MHz": 5.17}}}, "ground_state": {"method": "r²SCAN+rVV10", "program": "dft", "energy_above_hull_meV_per_atom": 2, "magnetic_order": "none"}, "notes_on_the_results": {"notes": ["Among the atoms of Cl, Vzz lies along 3 different directions.", "By Löwdin's projections, Cl's p orbital along the axis of Vzz holds 1.81 electrons, and the two across it 1.73 each on average. These counts move charge from anions to cations, so they compare only between sites with like neighbours, and to about 0.03 electron. In our tests an imbalance of under 0.2 electron followed the gradient poorly.", "Where the asymmetry is near 1, Vzz's sign and axis say little.", "The remaining notes are on the crystal's structure and ground state.", "At its size, the gap in r²SCAN+rVV10 is typically 20 to 40% too narrow, by our tests, and can be under half the real one."]}, "run_times": {"this_property": ["r²SCAN+rVV10 single point with electric field gradients (11 atoms, 150 k-points): 39 s on 4 vCPUs (Intel Xeon).", "r²SCAN+rVV10 single point (11 atoms, 150 k-points): 72 s on 4 vCPUs (Intel Xeon).", "Together these used 7.4 vCPU-minutes."]}}